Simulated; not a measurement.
{"formula": "BaScPuO6", "space_group": "P-31c", "property": "magnetic ordering temperature, exchange couplings and magnons", "method": {"name": "r²SCAN+U (U = 1 eV on Pu) fit to collinear orders' energies, with a classical Monte Carlo", "program": "The DFT code and UppASD 6.0.2", "known_error": "Our tests had too few crystals with such spins to give its error."}, "notes": ["These values belong to the calculated collinear order, which may well not be the real one, and another order would have others.", "The couplings are from the energies of collinear orders, with the relaxed crystal held. 10 runs were made, in cells of up to 36 atoms. The k-meshes have 15 to 32 points.", "The Curie–Weiss temperature is much rougher than an ordering temperature, and can have the wrong sign where couplings compete.", "With the same couplings, quantum spins S would have mean-field and Curie–Weiss temperatures (S + 1)/S times as large as these classical ones.", "With a U the couplings and magnons may still be too strong. Classical spins order too low, which can hide that in the temperature.", "The remaining notes are on the crystal's structure and ground state.", "With spin–orbit coupling a gap in r²SCAN+U is usually too narrow, so it needn't be nearer the real one than the gap without.", "r²SCAN+U can choose the wrong magnetic order, or give one to a crystal that really has none."], "caution": "Some of these results are doubtful; see the notes after them.", "values": {"curie_temperature_K": null}, "structure": {"cell": {"a": 5.538, "c": 11.261}, "sites": [["Ba", "2b", 0, 0, 0], ["Sc", "2c", "1/3", "2/3", 0.25], ["Pu", "2d", "2/3", "1/3", 0.25], ["O", "12i", 0.015, 0.3843, 0.6526]], "relaxed_in": "r²SCAN+U (U = 1 eV on Pu)", "starting_structure": "a calculated one from the Alexandria database"}, "ground_state": {"method": "r²SCAN+U", "program": "dft", "energy_above_hull_meV_per_atom": 76, "magnetic_order": "ferromagnetic", "kind_of_order_is_decided_in_this_method": false}, "notes_on_the_results": {"notes": ["Because of the f moments of Pu, none of the figures below is given as a value.", "They are fitted to E = −Σ J e·e over pairs of unit vectors, so a positive J favours parallel spins. There are 3 couplings, out to 8.5 Å, which take in those of longer bonds. The fit misses the energies by 0.00 meV per spin, where those energies span 0.12 meV per spin. The spins are Pu 1.0 μB, by the orders' net moments. Spin–orbit coupling is left out, and the functional describes the f moments of Pu badly, so what follows may be far from the truth. One of the orders lies 0.09 meV per spin below the calculated order.", "The chief couplings in meV, each with the first atom's number of such neighbours: Pu–Pu 0.00 (6 at 5.54 Å), +0.01 (6 at 6.48 Å), −0.02 (6 at 8.52 Å).", "All of one atom's couplings add up to: Pu −0.05 meV.", "Cooled in UppASD, the model ends in another collinear order, 0.09 meV per spin below this order. In that state the Pu–Pu pairs at 6.48 Å that are parallel in this order have a mean cosine of +0.33, and the Pu–Pu pairs at 8.52 Å that are parallel in this order have a mean cosine of −1.00.", "In a classical Monte Carlo (UppASD) the cooled state orders at 0.38 K, against 0.52 K in mean field. That state isn't the collinear order that was calculated. The order's stiffness depends on distant couplings, which stand in for all longer ones, so the Monte Carlo's figure is rough. The Curie–Weiss temperature is −0.20 K for these classical spins.", "The remaining notes are on the crystal's structure and ground state.", "The ground state's moments on plutonium are the spins alone, without the orbital moments that spin–orbit coupling brings. The real moments on plutonium, and their order, may be quite different, or they may vanish.", "The magnetic order is undecided, since the lowest states are too close to rank with confidence.", "The gap depends on the order: in r²SCAN+U and on the same k-points, another state, with opposed spins and no net moment, has a gap that is 0.06 eV wider."]}, "run_times": {"this_property": ["r²SCAN+U single point, 3 runs (spin-polarised): from 39 s (18 atoms, 32 k-points) to 76 s (36 atoms, 16 k-points) on 4 vCPUs (Intel Xeon), summing to 2.8 min.", "r²SCAN+U single point, 7 runs (36 atoms, spin-polarised): from 21 s to 59 s (both of those: 16 k-points) on 16 vCPUs, summing to 5.0 min.", "UppASD, classical Heisenberg Monte Carlo temperature scan with the model's ground state (2 spins and 18 couplings per cell, supercells of some thousands of spins): 23 s on 16 vCPUs (AMD EPYC).", "Together these used 97 vCPU-minutes."]}}